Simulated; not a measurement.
{"formula": "Ba2DyNbO6", "space_group": "Fm-3m", "property": "band gap", "method": {"name": "HSE06, without phonons or spin–orbit coupling", "program": "our DFT code"}, "notes": ["Real 4f levels can lie within the gap, and absorb light below it.", "The remaining notes are on the crystal's structure and ground state.", "Dy is calculated as trivalent, with its 4f electrons held in the core, so their moment and levels are left out. Its PAW file is pslibrary's, regenerated with an added f projector that was set by agreement with VASP."], "values": {"band_gap_eV": 4.49, "gap_type": "direct", "valence_top_at": "Γ", "conduction_bottom_at": "Γ", "least_direct_gap_eV": 4.49}, "structure": {"cell": {"a": 8.461}, "sites": [["Ba", "8c", 0.25, 0.25, 0.25], ["Dy", "4a", 0, 0, 0], ["Nb", "4b", 0.5, 0.5, 0.5], ["O", "24e", 0.2642, 0, 0]], "relaxed_in": "r²SCAN", "starting_structure": "a calculated one from the Materials Project"}, "ground_state": {"method": "r²SCAN", "program": "our DFT code", "energy_above_hull_meV_per_atom": 0, "band_gap_eV": 3.53, "magnetic_order_without_4f_moments": "none"}, "notes_on_the_results": {"on_the_method": {"known_error": "In our tests on 35 oxides of early transition metals to which it gave over 4 eV, HSE06's gap was always wider than the measured one, mostly an edge of absorption, by 1.0 eV on average."}}, "run_times": {"this_property": ["Our DFT code, HSE06 single point (10 atoms, 4×4×4 k-mesh): 16 s on 16 vCPUs (AMD EPYC)."]}}